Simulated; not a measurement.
{"formula": "ScPd2Zn", "space_group": "Fm-3m", "property": "plasma frequency and Fermi velocity", "method": {"name": "r²SCAN", "program": "The DFT code and BoltzTraP2 26.3.1", "known_error": "In our tests on 28 metals, its plasma frequencies missed the measured ones by 13% in the median and were mostly too high, most of all in the magnets Fe and FeSn, at 1.7 and 2.6 times the measured."}, "notes": ["BoltzTraP2 interpolated the bands from 286 irreducible k-points. The sums over the Fermi surface are at 300 K, without spin–orbit coupling. The plasma frequency is Drude's, unscreened. All electrons are taken to have one mean free path λ, which isn't calculated. Correlations that make electrons heavier are left out."], "caution": "The crystal's structure or ground state is in some doubt; see the notes after the results.", "values": {"plasma_frequency_eV": 6.71, "rms_fermi_velocity_1e5_m_per_s": 6.98, "resistivity_times_mean_free_path_1e-16_ohm_m2": 7.88}, "structure": {"cell": {"a": 6.317}, "sites": [["Sc", "4a", 0, 0, 0], ["Pd", "8c", 0.25, 0.25, 0.25], ["Zn", "4b", 0.5, 0.5, 0.5]], "relaxed_in": "r²SCAN", "starting_structure": "a calculated one from the Open Quantum Materials Database"}, "ground_state": {"method": "r²SCAN", "program": "dft", "energy_above_hull_meV_per_atom": 14, "magnetic_order": "none"}, "notes_on_the_results": {"notes": ["On their own k-mesh, these sums have 0.56 states per eV and atom at the Fermi level.", "The remaining notes are on the crystal's structure and ground state.", "The crystal lies 14 meV per atom above another structure of this formula, one from OQMD in space group I4/mmm."]}, "run_times": {"this_property": ["r²SCAN single point with band energies, 5 runs (4 atoms, 9×9×9 k-mesh): from 5 s (bands at 56 k-points) to 11 s (bands at 320 k-points) on 4 vCPUs, summing to 38 s.", "BoltzTraP2, band interpolation and Boltzmann transport, 3 runs (4 atoms, 3 bands): from 6 s (56 irreducible k-points) to 10 s (286 irreducible k-points) on 4 vCPUs (AMD EPYC), summing to 23 s.", "Together these used 4.1 vCPU-minutes."]}}